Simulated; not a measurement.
{"formula": "Rb2WBr4F2", "space_group": "C2/m", "property": "electric field gradients and quadrupole couplings", "method": {"name": "r²SCAN+U+rVV10 (U = 3 eV on W)", "program": "dft", "known_error": "In our tests on 74 crystals, none a known magnet or with a U, 83 quadrupole couplings lay typically 10% from the measured ones, but small ones can be far off, and in four salts with nearly degenerate d orbitals Fe's Mössbauer splittings were mostly 1.6 to 3 times too large."}, "notes": ["The gradients are for atoms at rest. Vzz is the tensor's principal value of largest size. A coupling is the size of eQVzz/h, for the isotope's tabulated quadrupole moment Q (Stone, IAEA, INDC(NDS)-0833, 2021).", "Spin–orbit coupling is left out, which can move the gradients at and beside W. In our tests it moved some heavy elements' by next to nothing, and Bi's in Bi₂Se₃ by over half.", "We haven't compared a gradient at W with measurement, so the known error doesn't cover it.", "The gradients are those of the magnetic state, whose order, uneven filling of the orbitals or slight distortion can give a site a gradient or an asymmetry that the structure's symmetry forbids. Where it makes a site's atoms differ, the largest is given. An NQR line leaves out the hyperfine field of that order, which would split it.", "The remaining notes are on the crystal's structure and ground state.", "The magnetic orders were compared without spin–orbit coupling, which is strong on W, and can change which is lowest.", "r²SCAN+U+rVV10 can choose the wrong magnetic order, or give one to a crystal that really has none."], "caution": "Some of these results are doubtful; see the notes after them.", "structure": {"cell": {"a": 11.61, "b": 7.417, "c": 5.847, "beta": 102.91}, "sites": [["Rb", "4i", 0.3296, 0, 0.6693], ["W", "2a", 0, 0, 0], ["Br", "8j", 0.0982, 0.2474, 0.8023], ["F", "4i", 0.1364, 0, 0.2624]], "relaxed_in": "r²SCAN+U+rVV10 (U = 3 eV on W)", "starting_structure": "a calculated one from the Alexandria database"}, "values": {"sites": {"Rb": {"Vzz_1e21_V_per_m2": 2.43, "asymmetry": 0.96, "isotope": "87Rb", "quadrupole_coupling_size_MHz": 7.83, "highest_NQR_line_MHz": 4.48}, "W": {"Vzz_1e21_V_per_m2": 37.2, "asymmetry": 0.07}, "Br": {"Vzz_1e21_V_per_m2": 28.4, "asymmetry": 0.09, "Vzz_axis": "towards a neighbouring W", "isotope": "79Br", "quadrupole_coupling_size_MHz": 212, "highest_NQR_line_MHz": 106}, "F": {"Vzz_1e21_V_per_m2": 7.59, "asymmetry": 0.82}}}, "ground_state": {"method": "r²SCAN+U+rVV10", "program": "dft", "energy_above_hull_meV_per_atom": 22, "magnetic_order": "antiferromagnetic"}, "notes_on_the_results": {"notes": ["Among the atoms of Br, Vzz lies along 2 different directions.", "By Löwdin's projections, Br's p orbital along the axis of Vzz holds 1.67 electrons, and the two across it 1.92 each on average. These counts move charge from anions to cations, so they compare only between sites with like neighbours, and to about 0.03 electron. In our tests such counts followed large changes of a gradient, but not always those of about 10%.", "Where the asymmetry is near 1, Vzz's sign and axis say little.", "The remaining notes are on the crystal's structure and ground state.", "The electrons with a U may settle in several states, and this is the lowest that a search found in this cell.", "The gap in r²SCAN+U+rVV10 may be too narrow, but a U on Mo or W can also open a gap in a crystal that is really a metal."]}, "run_times": {"this_property": ["r²SCAN+U+rVV10 single point with electric field gradients (18 atoms, 90 k-points, spin-polarised): 40 s on 16 vCPUs (Intel Xeon).", "r²SCAN+U+rVV10 single point (18 atoms, 90 k-points, spin-polarised): 41 s on 16 vCPUs (AMD EPYC).", "Together these used 22 vCPU-minutes."]}}